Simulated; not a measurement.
{"formula": "HgZn3Te4", "space_group": "Pmn2_1", "property": "point defect", "of": {"defect": "Te on Hg's site"}, "method": {"name": "r²SCAN+rVV10 supercell at one k-point, searched from several starting structures in PBEsol, corrected for its size, and set against HSE06's band edges", "program": "VASP 6.6.1, with our DFT code for the band edges and the permittivity, and pydefect 0.10.1 for the correction", "known_error": "This sort of defect wasn't checked systematically, but donors' levels deeper than 0.1 eV were 0.4 eV from measured ones on average, and anion vacancies' 0.6 eV; formation energies were 0.5 eV off for Schottky and Frenkel pairs, nearly all in halides, and a like calculation of neutral oxygen vacancies was 0.8 eV off."}, "notes": ["Charges from +4 to −2 were calculated, in a supercell of 48 atoms whose images lie 10.4 Å apart. There, at one mean-value k-point, away from Γ, VASP relaxed 28 defect structures with PBEsol, and then, with r²SCAN+rVV10, the best at each charge that the defect held. A relaxation stops, often at its first step in the second functional, once it is predicted to gain under 4 meV more in the first or 8 meV in the second, and that gain is counted. One that runs out of steps may have up to 50 meV left. The size correction (after Kumagai and Oba) uses a static permittivity of 11.6 to 12.3 by axis.", "The remaining notes are on the crystal's structure and ground state.", "Without spin–orbit coupling, a narrow gap in r²SCAN+rVV10 of a compound of Sb, Te, Hg or Tl can be too wide as well as too narrow.", "With spin–orbit coupling a gap in r²SCAN+rVV10 is usually too narrow, so it needn't be nearer the real one than the gap without."], "caution": "Some of these results are doubtful; see the notes after them.", "structure": {"cell": {"a": 8.719, "b": 7.549, "c": 7.193}, "sites": [["Hg", "2a", 0, 0.1658, 0], ["Zn", "2a", 0, 0.8273, 0.4953], ["Zn", "4b", 0.2496, 0.335, 0.4935], ["Te", "2a", 0, 0.1617, 0.3906], ["Te", "2a", 0, 0.8155, 0.8617], ["Te", "4b", 0.2388, 0.6594, 0.3604]], "relaxed_in": "r²SCAN+rVV10", "starting_structure": "a calculated one from the Alexandria database"}, "values": {"host_band_gap_eV": 1.64, "stable_charges": [2, 1, 0, -2], "further_charges_may_be_stable": true, "transition_levels": [{"charges": "+2/+1", "above_valence_band_eV": 0.03, "below_conduction_band_eV": 1.62}, {"charges": "+1/0", "above_valence_band_eV": 0.23, "below_conduction_band_eV": 1.42}, {"charges": "0/-2", "above_valence_band_eV": 1.17, "below_conduction_band_eV": 0.48}], "formation_energy_with_fermi_level_at_valence_band_top_eV": {"+2": 1.23, "+1": 1.25, "0": 1.48, "-1": 2.7, "-2": 3.81}, "formation_energy_with_fermi_level_in_mid_gap_eV": 1.48, "growth_for_these_energies": {"favours_the_defect": "most", "chemical_potentials_from_elements_at_0_K_eV": {"Te": 0.0, "Hg": -0.32}, "in_equilibrium_with": ["the phases into which the crystal would decompose, in its place", "elemental Te", "solid HgTe from the Materials Project"]}, "opposite_growth": {"chemical_potentials_from_elements_at_0_K_eV": {"Te": -0.32, "Hg": 0.0}, "in_equilibrium_with": ["the phases into which the crystal would decompose, in its place", "elemental Hg", "solid HgTe from the Materials Project"], "adds_to_formation_energy_eV": 0.65}, "unpaired_electrons": {"+2": 0, "+1": 1, "0": 0, "-2": 0}, "capture_of_a_carrier": {"charge_before": -2, "captures": "hole", "zero_phonon_line_eV": 1.11, "relaxation_energy_eV": 0.45, "mean_phonon_energy_meV": null, "huang_rhys_factor": null, "classical_barrier_to_nonradiative_capture_eV": null, "emission_peak_if_radiative_eV": 0.65, "emission_width_at_300_K_eV": 0.36}}, "ground_state": {"method": "r²SCAN+rVV10", "program": "our DFT code", "energy_above_hull_meV_per_atom": 9, "magnetic_order": "none"}, "notes_on_the_results": {"notes": ["Aligned by the mean electrostatic potential, HSE06's valence-band top lies 0.24 eV below r²SCAN+rVV10's, and its conduction-band bottom 0.23 eV above r²SCAN+rVV10's, whose gap is 1.18 eV with the supercell's settings. These values leave out spin–orbit coupling, which narrows the ground state's gap by 0.25 eV. Unless it is said below, a deep level stays put while those edges move, so its depth changes by that edge's shift.", "The level (0/−2) takes more than one electron at once, but there the charge −1 lies 0.06 eV higher, so near that a negative U isn't shown.", "At a charge of +2, it has 4 Te at 2.92 to 3.05 Å, where Hg had 4 Te at 2.82 Å. At a charge of +1, with one unpaired electron and 81% of the atoms' spin on two Te, it has 4 Te at 2.90 to 3.36 Å, where Hg had 4 Te at 2.82 Å, and lies 0.6 Å off the site. At a charge of 0, it has 3 Te at 2.92 Å, where Hg had 4 Te at 2.82 Å (of which 1 Te is now 3.68 Å away), and lies 1.0 Å off the site. At a charge of −2, it has 2 Zn at 2.63 to 3.15 Å and 2 Te at 2.82 to 3.01 Å, where Hg had 4 Te at 2.82 Å (of which 2 Te are now 3.84 Å away), and lies 1.9 Å off the site, and one Te atom has moved 1.2 Å away from the defect's site.", "These energies put the crystal 9 meV per atom above its competing phases of other formulas, which is within the functional's error, so it is taken as level with them, which narrows the chemical potentials' range or fixes them.", "At a charge of −2 the defect can capture a hole from the valence-band top, which frees 1.11 eV. The atoms then rearrange, by 36.0 amu^½ Å in mass-weighted distance, and give 0.45 eV to phonons, so the emission peaks at 0.65 eV. Of that relaxation, 0.05 eV is the correction for the cell's size, mostly for the ions' polarisation beyond it. The motion and its forces are only those within the cell. An atom moves by 1.5 Å or more, so that distance is too long if a like site lies nearer. By the forces that set off that motion, the phonons' mean energy is 9 meV, and so the Huang–Rhys factor is 52. That makes the band 0.15 eV wide at half its height in the cold, and 0.36 eV at 300 K. The two states' parabolas cross 0.24 eV up, which is the classical barrier to capture without light. Any error in HSE06's gap passes into these energies. This capture is at the level (−1/−2), 1.11 eV above the valence-band top and 0.54 eV below the conduction-band bottom. That isn't among the levels above, since the state at a charge of −1 misses being stable by 0.06 eV where it comes nearest. In that state, with one unpaired electron and 74% of the atoms' spin on two Te, it has 3 Te at 2.81 to 3.28 Å and 1 Zn at 3.35 Å, where Hg had 4 Te at 2.82 Å (of which 1 Te is now 3.65 Å away), and lies 1.1 Å off the site. One pair of parabolas doesn't describe so long a move, so the phonons' energy, the Huang–Rhys factor and the barrier can't be trusted. In our tests in GaN, this method's emission peaks were 0.15 to 0.9 eV too low.", "That near the valence-band top, and at so high a charge, (+2/+1) may not lie in the gap at all, given the error of the correction for the cell's size.", "The level (+2/+1) lies inside r²SCAN's own valence band, and would leave the gap if it moved with that edge to HSE06's. The level (+1/0) lies inside r²SCAN's own valence band, and would leave the gap if it moved with that edge to HSE06's. The charge +1 is stable by only 0.10 eV, which is within this method's error, so it may not be stable at all. Only the nearest neighbours are listed, so longer bonds may be left out."]}, "run_times": {"this_property": ["Our DFT code, r²SCAN single point, 2 runs (16 atoms): 12 s (24 k-points) and 52 s (96 k-points) on 4 vCPUs.", "Our DFT code, r²SCAN single point with band energies (16 atoms, 24 k-points, bands at 54 k-points): 18 s on 16 vCPUs (AMD EPYC).", "Our DFT code, r²SCAN single point with band energies, 2 runs (16 atoms): 21 s (54 k-points, bands at 4 k-points) and 34 s (24 k-points, bands at 9 k-points) on 4 vCPUs.", "Our DFT code, HSE06 single point with band energies (16 atoms, 36 k-points, bands at 2 k-points): 2.8 min on 32 vCPUs (AMD EPYC).", "Our DFT code, r²SCAN DFPT Γ-point phonons, permittivity and Born charges with their ground state (16 atoms, 48 k-points, 180-point k-mesh for the density and further k-points of its own for the field's response): 13 min on 16 vCPUs (Intel Xeon).", "pydefect, finite-size charge corrections, 28 runs: 2 to 4 s each on 4 vCPUs (AMD EPYC), summing to 71 s.", "Its runs, timed or not, include those on the perfect crystal, and any on an element, but not those behind its hull of competing phases."]}}